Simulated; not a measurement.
{"formula": "TlMgRuF6", "space_group": "Cm", "property": "Mössbauer parameters", "of": {"nucleus": "99Ru"}, "method": {"name": "r²SCAN", "program": "dft", "known_error": "In our tests its isomer shifts missed 11 measured ones by 0.06 mm/s on average, of a range of 1.9."}, "notes": ["The parameters are for atoms at rest. Velocities are for the γ ray of 89.4 keV. The coupling is eQVzz, for the excited level's tabulated quadrupole moment Q of +231 mb (Stone, IAEA, INDC(NDS)-0833, 2021). A site's number counts its element's sites in the structure's order.", "The hyperfine field rests on the calculated magnetic order, leaves out its orbital and dipolar parts, which can be as large, and isn't given as a value. In our tests on two oxides, with parallel spins, it was 0.9 and 2.9 times the measured one.", "The isomer shift is against Ru metal, from the density at the nucleus by a straight line that is fitted to the measured shifts of 11 sites. Four of those are complex ions, which we calculated in salts of our own choice. We haven't compared this nucleus's calculated couplings with measured ones.", "Spin–orbit coupling is left out, which can move the gradients at and beside Tl. In our tests it moved some heavy elements' by next to nothing, and Bi's in Bi₂Se₃ by over half.", "The gradients are those of the magnetic state, whose order, uneven filling of the orbitals or slight distortion can give a site a gradient or an asymmetry that the structure's symmetry forbids.", "The gradient at Ru depends on how its open d shell is filled, which spin–orbit coupling, left out here, can change. In our tests on four salts of Fe with nearly degenerate d orbitals, the splittings were mostly 1.6 to 3 times too large.", "The remaining notes are on the crystal's structure and ground state.", "The magnetic orders were compared without spin–orbit coupling, which is strong on Ru, and can change which is lowest.", "r²SCAN can choose the wrong magnetic order, or give one to a crystal that really has none."], "caution": "The crystal's structure or ground state is in some doubt; see the notes after the results.", "structure": {"cell": {"a": 12.689, "b": 7.314, "c": 7.341, "beta": 124.93}, "sites": [["Tl", "2a", 0, 0, 0], ["Tl", "2a", 0.1469, 0, 0.6513], ["Mg", "4b", 0.3222, 0.25, 0.4031], ["Ru", "2a", 0.5723, 0, 0.4066], ["Ru", "2a", 0.5719, 0, 0.9062], ["F", "2a", 0.2604, 0, 0.3618], ["F", "2a", 0.4926, 0, 0.0727], ["F", "2a", 0.6516, 0, 0.74], ["F", "2a", 0.884, 0, 0.4626], ["F", "4b", 0.1862, 0.2909, 0.087], ["F", "4b", 0.1989, 0.3047, 0.4838], ["F", "4b", 0.4496, 0.1981, 0.3347], ["F", "4b", 0.4547, 0.2066, 0.7239]], "relaxed_in": "r²SCAN", "starting_structure": "a calculated one from the Alexandria database"}, "values": {"sites": {"Ru1": {"isomer_shift_mm_per_s": -0.76, "quadrupole_coupling_mm_per_s": -1.53, "Vzz_1e21_V_per_m2": -19.8, "asymmetry": 0.15, "Vzz_axis": "at 87° to its shortest bond (to F)", "contact_hyperfine_field_T": null}, "Ru2": {"isomer_shift_mm_per_s": -0.76, "quadrupole_coupling_mm_per_s": -1.69, "Vzz_1e21_V_per_m2": -21.8, "asymmetry": 0.21, "Vzz_axis": "at 87° to its shortest bond (to F)", "contact_hyperfine_field_T": null}}, "mean_isomer_shift_mm_per_s": -0.76}, "ground_state": {"method": "r²SCAN", "program": "dft", "energy_above_hull_meV_per_atom": 41, "magnetic_order": "antiferromagnetic", "kind_of_order_is_decided_in_this_method": false}, "notes_on_the_results": {"notes": ["At Ru1 the calculation gives a contact hyperfine field of size 23.6 T.", "At Ru2 the calculation gives a contact hyperfine field of size 25.9 T.", "By Löwdin's projections, Ru1's d orbitals hold 6.22 electrons, and dxy + dx²−y² − (dxz + dyz)/2 − dz² is −0.78, with z along the axis of Vzz; Ru2's d orbitals hold 6.23 electrons, and dxy + dx²−y² − (dxz + dyz)/2 − dz² is −0.75, with z along the axis of Vzz. These counts move charge from anions to cations, so they compare only between sites with like neighbours, and to about 0.03 electron. A positive imbalance makes Vzz more positive, but uneven p orbitals, which aren't counted, often outweigh it.", "The remaining notes are on the crystal's structure and ground state.", "The crystal's relaxation began in space group Imma with 18 atoms in the primitive cell, and didn't keep that symmetry.", "The magnetic order is undecided, since a start with parallel spins from this structure ends lower.", "Relaxed from the crystal's structure, a start with parallel spins ends as low or lower, so the magnetic order is in doubt.", "Without a U, the gap in r²SCAN of a compound with moments on an open d shell can be several times too narrow."]}, "run_times": {"this_property": ["r²SCAN single point with electric field gradients (36 atoms, 72 k-points, spin-polarised): 1.9 min on 16 vCPUs (Intel Xeon).", "r²SCAN single point (36 atoms, 72 k-points, spin-polarised): 3.2 min on 16 vCPUs (Intel Xeon).", "Together these used 82 vCPU-minutes."]}}